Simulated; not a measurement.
{"formula": "CrP5O15", "space_group": "P2_1/m", "property": "effective masses", "method": {"name": "r²SCAN+U+rVV10 without spin–orbit coupling or phonons, as the bare bands' conductivity masses, averaged over each edge's carriers at 300 K", "program": "The DFT code and BoltzTraP2 26.3.1"}, "notes": ["The layers lie in the ab plane.", "A carrier's mass is the harmonic mean over directions.", "The distance to the next band is the least at one k-point, among the states within 0.1 eV of the edge.", "A density-of-states mass is that of one band with both spins which would hold as many carriers.", "The moments are held in their order, which a real crystal may have lost at 300 K. Another order, even of nearly the same energy, can halve or double a heavy mass.", "Values are capped at 50 mₑ. A heavier mass is only rough, and the interpolation's noise can make it far too light.", "These masses can depend strongly on the U, and with the same U two codes differed by a quarter in one of our tests. Real carriers in such a crystal may hop as small polarons, which are left out.", "Coordinates of k are in the reciprocal axes of the conventional cell.", "The remaining notes are on the crystal's structure and ground state.", "r²SCAN+U+rVV10 can choose the wrong magnetic order, or give one to a crystal that really has none."], "caution": "Some of these results are doubtful; see the notes after them.", "values": {"electron_mass_mₑ": 8.2, "electron_masses_by_direction_mₑ": {"at 2° from [10−1]": 3.1, "at 28° from [101]": 22, "along b": "over 50"}, "electron_mass_within_layers_mₑ": 12, "electron_density_of_states_mass_mₑ": 6.8, "effective_density_of_conduction_states_at_300_K_per_cm3": 4.5e+20, "conduction_bottom_at": "zone-boundary point k = (0, 0.5, 0)", "distance_to_the_next_conduction_band_of_its_spin_eV": 0.18, "distance_to_the_conduction_bottom_of_the_other_spin_eV": 0.0, "hole_mass_mₑ": 8.4, "hole_masses_by_direction_mₑ": {"along [10−1]": 3.2, "at 27° from the normal to the bc plane": 26, "along b": "over 50"}, "hole_mass_within_layers_mₑ": 13, "hole_density_of_states_mass_mₑ": 12, "effective_density_of_valence_states_at_300_K_per_cm3": 1.1e+21, "valence_top_at": "zone-boundary point k = (0.5, 0, −0.5)", "distance_to_the_next_valence_band_of_its_spin_eV": 0.04, "distance_to_the_valence_top_of_the_other_spin_eV": 0.0}, "structure": {"cell": {"a": 5.022, "b": 13.369, "c": 8.662, "beta": 102.58}, "sites": [["Cr", "2a", 0, 0, 0], ["P", "2e", -0.0541, 0.25, 0.5128], ["P", "4f", 0.1658, 0.572, 0.6851], ["P", "4f", 0.5055, 0.6396, 0.9858], ["O", "2e", 0.1291, 0.25, 0.6749], ["O", "2e", 0.5511, 0.25, 0.9646], ["O", "2e", 0.6591, 0.25, 0.5365], ["O", "4f", -0.0196, 0.532, 0.7901], ["O", "4f", 0.0125, 0.16, 0.4089], ["O", "4f", 0.1914, 0.1227, 0.9769], ["O", "4f", 0.286, 0.5011, 0.5931], ["O", "4f", 0.3422, 0.5711, 0.066], ["O", "4f", 0.3976, 0.6392, 0.8011]], "relaxed_in": "r²SCAN+U+rVV10 (U = 1 eV on Cr)", "starting_structure": "a calculated one from the Materials Project"}, "ground_state": {"method": "r²SCAN+U+rVV10", "program": "dft", "energy_above_hull_meV_per_atom": 117, "magnetic_order": "ferrimagnetic", "kind_of_order_is_decided_in_this_method": false}, "notes_on_the_results": {"notes": ["The conduction band comes within 0.02 eV of its bottom at Γ too.", "Electrons, whose edge lies at the zone-boundary point k = (0, 0.5, 0): 3.13 mₑ at 2° from [10−1], 22.2 at 28° from [101] and over 100000 along b, with a harmonic mean of 8.23. Within the layers the mass runs from 6.01 mₑ along a to over 100000 along b, with a harmonic mean of 12.0, or 10.7 with the heavier counted as 50. Their band comes within 0.02 eV of that edge at Γ, where the gap counts as direct. Their density-of-states mass, that of one band with both spins which would hold as many carriers as all their valleys do, is 6.81 mₑ. At the edge's own wavevector, the next band of its spin lies 0.29 eV higher. Among the states within 0.1 eV of the edge, that vertical distance falls to about 0.18 eV. The other spin's edge lies at about the same level.", "The valence band comes within 0.02 eV of its top at Γ too.", "Holes, whose edge lies at the zone-boundary point k = (0.5, 0, −0.5): 3.18 mₑ along [10−1], 25.5 at 27° from the normal to the bc plane and over 680 along b, with a harmonic mean of 8.44. Within the layers the mass runs from 6.69 mₑ along a to over 680 along b, with a harmonic mean of 13.2, or 11.8 with the heavier counted as 50. Their band comes within 0.02 eV of that edge at Γ, where the gap counts as direct. Their density-of-states mass, that of one band with both spins which would hold as many carriers as all their valleys do, is 12.2 mₑ. At the edge's own wavevector, the next band of its spin lies 0.04 eV lower. Among the states within 0.1 eV of the edge, that vertical distance is no smaller. The other spin's edge lies at about the same level.", "The gap of these bands, 0.64 eV, is well under HSE06's, 1.51, but HSE06 can overstate the gaps of such compounds, so either may be the nearer.", "The remaining notes are on the crystal's structure and ground state.", "The crystal's relaxation moved far from the starting structure.", "The magnetic order is undecided, since the lowest states are too close to rank with confidence.", "In our tests on oxides of tetravalent or pentavalent Cr, so narrow a gap in r²SCAN with a U was typically a quarter of HSE06's. So it may be several times too narrow, though the only one that we could set against measurement was too wide."], "on_the_method": {"known_error": "We have no test on magnets or on bands as narrow as its electrons' and holes', whose masses depend strongly on the functional and the U, and whose real carriers often hop as small polarons."}}, "run_times": {"this_property": ["r²SCAN+U+rVV10 single point with band energies, 6 runs (42 atoms, 160 k-points, spin-polarised): from 3.0 min (bands at 2 k-points) to 12 min (bands at 320 k-points) on 16 vCPUs (Intel Xeon), summing to 37 min.", "BoltzTraP2, band interpolation and Boltzmann transport (42 atoms, 18 bands, 570 irreducible k-points): 9 s on 4 vCPUs (AMD EPYC).", "Together these used 9.8 vCPU-hours."]}}